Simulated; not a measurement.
{"formula": "SrCaB12", "space_group": "P4/mmm", "property": "optical response and colour of a metal", "method": {"name": "r²SCAN", "program": "dft", "known_error": "In our tests on 21 metals, its reflectance near 633 nm missed the measured one by 4 percentage points in the median, but by 19 to 28 in copper, TiN and AuAl₂, and in an earlier test by 38 in VN."}, "notes": ["The spectrum is that of independent particles, without local fields or spin–orbit coupling. The free electrons' damping isn't calculated, but taken as 0.1 eV. The transitions between bands are smeared by 0.1 eV, and their lifetimes, which would smooth peaks and dips, are left out.", "A reflectance is a flat surface's at normal incidence, and the colour is that of its mirror reflection in daylight. They and ε are means over polarisations. The film is free-standing and has that mean ε, and the sunlight is AM1.5G. The sphere is far smaller than the wavelength, and a value for a range is a mean over photon energy."], "caution": "Some of these results are doubtful; see the notes after them.", "structure": {"cell": {"a": 4.163, "c": 8.326}, "sites": [["Sr", "1a", 0, 0, 0], ["Ca", "1b", 0, 0, 0.5], ["B", "2h", 0.5, 0.5, 0.1024], ["B", "2h", 0.5, 0.5, 0.3997], ["B", "8t", 0.2027, 0.5, 0.252]], "relaxed_in": "r²SCAN", "starting_structure": "a calculated one, made by putting other elements into a structure from the Materials Project or the Crystallography Open Database and relaxing it with the learned potential PET-OMat"}, "values": {"unscreened_plasma_energy_of_free_electrons_eV": null, "polarisation_of_plasmon_and_onset": "none, as they are those of the mean ε", "lowest_plasmon_eV": null, "interband_onset_eV": 2.39, "reflectance_percent": {"450 nm": 34, "550 nm": 30, "633 nm": 28, "650 nm": 28}, "permittivity_at_633_nm": {"ε1": 10, "ε2": 0.14}, "interband_ε2": {"0.5 eV": 0.0, "0.75 eV": 0.0, "1 eV": 0.01, "1.25 eV": 0.02, "1.5 eV": 0.03, "2 eV": 0.16, "3 eV": 6.6, "5 eV": 7.8}, "colour_CIELAB": {"L*": 62, "a*": -2, "b*": -5, "C*": 6}, "sunlight_absorbed_by_an_opaque_piece_percent": 72, "daylight_through_a_10_nm_film_percent": 69, "width_of_hyperbolic_range_eV": 0.0, "absorption_of_a_small_sphere_in_water_um2_per_um3": {"400 to 700 nm": 3.0, "700 to 1350 nm": 0.04}, "mean_interband_ε2_from_800_to_2500_nm": 0.01}, "ground_state": {"method": "r²SCAN", "program": "dft", "energy_above_hull_meV_per_atom": 0, "magnetic_order": "none"}, "notes_on_the_results": {"notes": ["In this method it is a semimetal, whose few free carriers depend on how the Fermi level is smeared. Their plasma energy comes out about 0.5 eV, which is too rough to count as a value, and the plasmon gets none either.", "Up to 8 eV, the mean ε₂ of the transitions between bands has local peaks of 12 at 4.0 eV and 7.0 at 7.1 eV. It first reaches 1 at 2.39 eV.", "The absorption of a small sphere of it in water has no strong, clear peak between 0.5 and 5 eV, but rises to 34 μm² per μm³ by 5 eV. The sphere's plasmon needs ε₁ near −3.5 and a small ε₂.", "The remaining notes are on the crystal's structure and ground state.", "The ground state's bands, in r²SCAN, touch or overlap only slightly, and that functional can close a real gap."]}, "run_times": {"this_property": ["r²SCAN single point with independent-particle optics (14 atoms, 432 k-points, 87 bands, k·p interpolation between the k-points): 52 s on 4 vCPUs (AMD EPYC)."]}}